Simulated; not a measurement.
{"material": "amorphous Si₇₉Al₁₆B₅ oxide", "family": "silicate glasses and oxynitrides", "design": {"base": "Si", "second": "Al", "second_percent": 16, "third": "B", "third_percent": 5, "fourth": null, "fourth_percent": 0, "nitrogen": 0}, "nominal_atomic_percent": {"Al": 5.53, "B": 1.73, "O": 65.46, "Si": 27.29}, "method": "One cell of this glass, which learned potentials quenched from the melt and DFT then relaxed. One cell's values scatter about the glass's. Springs kept the hot anions from pairing. So fast a quench leaves more disorder than a real glass has, and the composition may really crystallise or unmix. VASP then calculated the cells in r²SCAN+rVV10 at one k-point, without spin. A cell counts as relaxed if no force is over 0.15 eV/Å. A learned potential proposes how the ions follow a strain or a field, and directions in which it slides are pinned. That can leave one cell's modulus a fifth too high. The moduli are Voigt's averages, an upper bound. Neighbours are counted within 1.32 times the cation's usual distance to its three nearest anions, and their means are over the cations. The mean bond length averages each kind of bond's median. The formation energy is from the elements' crystals and molecules, whose runs had their own cutoff and k-meshes, with no correction. The electrons' responses are plain r²SCAN's. The spectrum is of independent electrons on a finer mesh, with the empty bands raised by HSE06's shift. Tauc's line is fitted where α is 30,000 to 200,000 per cm, and no gap is given where it ends well below the cells' lowest transitions. The index is at 633 nm, from ε∞ in a finite field, with that spectrum's dispersion.", "check_against_measurements": {"summary": "Against measurements on dense films and bulk glasses of oxides and oxynitrides, this method's mean error, and its root-mean-square error in a change, were: density 1% low and 5% (45 cases); Young's modulus 18% low and 21% (29 cases); index 1% high and 3% (34 cases); dielectric constant κ 3% low and 37% (76 cases); Tauc gap 13% low and 23% (31 cases, and 1 with no value). Over amorphous materials of all sorts, they were 1% high and 2% for 50 bond lengths, and 1% high and 13% for 53 coordination numbers. No formation energy or thermal conductivity was compared.", "properties": {"density": {"bar": "met", "least_change_taken_as_resolved": "12%"}, "Young's modulus": {"bar": "missed, with an error in a change of 21% (23% among films), against a bar of 11% and 64% for predicting no change", "least_change_taken_as_resolved": "26%"}, "refractive index": {"bar": "missed, with an error in a change of 4.1% among films, against a bar of 3.5% and 19% for predicting no change", "least_change_taken_as_resolved": "7%"}, "dielectric constant κ": {"bar": "missed, with an error in a change of 37% (45% among films), against a bar of 15% and 90% for predicting no change", "least_change_taken_as_resolved": "57%"}, "Tauc gap": {"bar": "missed, with an error in a change of 23%, against a bar of 9% and 39% for predicting no change", "least_change_taken_as_resolved": "26%"}, "mean bond length": {"bar": "missed, with an error in a change of 2.7% among films, against a bar of 2% and 22% for predicting no change", "least_change_taken_as_resolved": "4%"}, "mean coordination number": {"bar": "missed, with an error in a change of 13% (15% among films), against a bar of 10% and 69% for predicting no change", "least_change_taken_as_resolved": "17%"}}}, "atoms_in_the_cell": {"Al": 5, "B": 1, "O": 65, "Si": 28}, "density_g_per_cm3": 2.298, "youngs_modulus_gpa": 73.775, "mean_coordination": 4.0, "mean_bond_length_angstrom": 1.634, "formation_energy_ev_per_atom": -2.96, "bulk_modulus_gpa": 53.074, "shear_modulus_gpa": 29.084, "failures": [], "structure_from_the_learned_potential": {"cubic_cell_side_angstrom": 11.267, "positions_angstrom": {"Al": [[4.002, 4.46, 5.449], [5.679, 6.242, 2.937], [3.797, 3.935, 2.82], [6.25, 9.559, 9.116], [9.04, 1.055, 6.013]], "B": [[4.641, 8.439, 10.593]], "O": [[2.326, 10.619, 9.2], [3.736, 8.019, 0.181], [7.294, 10.169, 1.288], [0.049, 0.225, 10.392], [9.955, 7.225, 1.558], [9.542, 9.318, 0.117], [3.536, 1.287, 5.041], [3.114, 3.848, 8.817], [6.022, 11.151, 8.488], [6.489, 5.505, 1.548], [2.793, 3.619, 4.344], [10.391, 0.142, 5.478], [3.93, 1.532, 7.744], [5.92, 11.043, 3.404], [0.818, 4.201, 1.932], [6.024, 8.472, 10.764], [4.619, 7.571, 2.595], [11.228, 1.841, 1.267], [8.234, 1.884, 4.692], [6.963, 8.045, 8.572], [9.261, 3.974, 8.45], [8.418, 0.564, 7.517], [1.18, 1.792, 5.842], [1.461, 6.581, 2.767], [4.361, 8.996, 9.337], [2.892, 5.151, 6.606], [4.796, 4.984, 3.902], [0.058, 8.708, 3.286], [7.801, 10.588, 9.918], [4.009, 1.838, 10.459], [4.231, 9.795, 5.132], [6.161, 5.86, 10.17], [5.874, 0.987, 0.892], [10.287, 3.119, 3.471], [2.879, 8.856, 7.221], [4.644, 10.03, 1.401], [10.224, 5.478, 6.532], [1.455, 6.116, 0.143], [1.392, 1.876, 3.265], [1.423, 5.898, 8.775], [8.506, 4.644, 4.789], [1.857, 8.182, 9.646], [10.792, 7.254, 10.226], [0.318, 0.144, 7.752], [1.656, 10.511, 5.624], [10.168, 6.476, 4.046], [8.31, 7.114, 10.762], [10.042, 2.54, 10.336], [5.022, 3.203, 6.087], [5.749, 0.547, 5.926], [4.106, 2.497, 1.929], [9.888, 2.878, 6.172], [8.442, 7.28, 5.827], [0.667, 3.843, 7.598], [2.23, 8.133, 4.759], [6.855, 9.455, 5.282], [8.725, 8.637, 3.57], [2.418, 9.001, 2.26], [9.118, 0.596, 0.529], [5.65, 3.525, 0.047], [7.576, 2.05, 9.455], [1.738, 1.815, 9.243], [8.067, 4.236, 10.87], [3.267, 5.066, 1.651], [6.705, 7.025, 4.047]], "Si": [[0.556, 0.304, 6.151], [3.888, 8.632, 1.716], [10.375, 4.047, 7.266], [9.169, 3.179, 4.636], [1.075, 6.824, 10.029], [9.291, 5.998, 5.317], [7.452, 0.583, 8.774], [7.617, 8.137, 4.682], [8.43, 10.467, 0.193], [5.673, 10.529, 4.926], [1.074, 0.374, 9.152], [2.205, 2.101, 4.633], [2.774, 9.349, 5.67], [10.013, 7.781, 3.093], [5.934, 10.914, 1.799], [1.553, 8.097, 3.288], [6.947, 7.239, 9.96], [2.052, 4.691, 7.903], [9.697, 7.712, 0.045], [6.603, 4.801, 0.119], [0.285, 2.793, 2.502], [4.858, 2.219, 0.537], [8.692, 3.221, 9.781], [4.603, 1.666, 6.25], [3.287, 2.256, 9.066], [1.741, 5.498, 1.6], [10.466, 1.301, 11.261], [2.767, 9.149, 8.785]]}}, "structure_relaxed_by_dft": {"cubic_cell_side_angstrom": 11.254, "positions_angstrom": {"Al": [[4.001, 4.466, 5.44], [5.679, 6.236, 2.944], [3.807, 3.923, 2.818], [6.237, 9.546, 9.093], [9.031, 1.059, 6.003]], "B": [[4.645, 8.423, 10.588]], "O": [[2.319, 10.614, 9.187], [3.748, 7.987, 0.191], [7.283, 10.143, 1.294], [0.041, 0.215, 10.387], [9.934, 7.206, 1.55], [9.527, 9.307, 0.116], [3.533, 1.277, 5.027], [3.112, 3.85, 8.809], [6.004, 11.141, 8.472], [6.491, 5.513, 1.553], [2.798, 3.613, 4.337], [10.38, 0.145, 5.461], [3.9, 1.524, 7.729], [5.91, 11.042, 3.402], [0.823, 4.192, 1.926], [6.03, 8.453, 10.749], [4.615, 7.565, 2.615], [11.205, 1.84, 1.266], [8.215, 1.881, 4.681], [6.932, 8.026, 8.538], [9.242, 3.974, 8.439], [8.413, 0.561, 7.508], [1.184, 1.798, 5.838], [1.47, 6.57, 2.76], [4.36, 9.004, 9.343], [2.881, 5.149, 6.588], [4.803, 4.973, 3.895], [0.054, 8.702, 3.267], [7.777, 10.57, 9.908], [4.016, 1.836, 10.439], [4.229, 9.785, 5.122], [6.147, 5.845, 10.157], [5.876, 0.983, 0.888], [10.283, 3.125, 3.477], [2.902, 8.845, 7.215], [4.642, 10.014, 1.397], [10.222, 5.468, 6.521], [1.461, 6.105, 0.14], [1.389, 1.865, 3.258], [1.414, 5.893, 8.759], [8.489, 4.648, 4.786], [1.877, 8.169, 9.64], [10.791, 7.259, 10.211], [0.305, 0.171, 7.749], [1.66, 10.503, 5.633], [10.161, 6.472, 4.042], [8.306, 7.099, 10.722], [10.03, 2.528, 10.311], [5.006, 3.203, 6.08], [5.744, 0.551, 5.924], [4.093, 2.48, 1.93], [9.868, 2.869, 6.166], [8.447, 7.287, 5.831], [0.666, 3.827, 7.591], [2.217, 8.126, 4.757], [6.853, 9.454, 5.282], [8.706, 8.624, 3.558], [2.416, 8.994, 2.254], [9.09, 0.602, 0.527], [5.647, 3.521, 0.066], [7.558, 2.048, 9.447], [1.728, 1.824, 9.258], [8.062, 4.233, 10.864], [3.278, 5.049, 1.646], [6.697, 7.015, 4.063]], "Si": [[0.553, 0.311, 6.147], [3.887, 8.618, 1.719], [10.362, 4.038, 7.261], [9.149, 3.18, 4.626], [1.082, 6.818, 10.016], [9.284, 5.997, 5.314], [7.439, 0.58, 8.762], [7.61, 8.134, 4.686], [8.412, 10.452, 0.196], [5.67, 10.523, 4.922], [1.064, 0.381, 9.149], [2.204, 2.097, 4.622], [2.774, 9.339, 5.666], [9.997, 7.771, 3.08], [5.929, 10.9, 1.798], [1.549, 8.089, 3.28], [6.937, 7.222, 9.931], [2.047, 4.687, 7.89], [9.684, 7.702, 0.037], [6.597, 4.799, 0.124], [0.283, 2.789, 2.499], [4.855, 2.211, 0.537], [8.678, 3.217, 9.768], [4.591, 1.664, 6.243], [3.277, 2.257, 9.058], [1.751, 5.485, 1.594], [10.445, 1.294, 11.25], [2.773, 9.148, 8.778]]}}, "run_times": ["melt and quench on the learned potential PET-MAD-S 1.6 (with VASP's single points, to correct its pressure), 6 runs (99 to 101 atoms): 4,216 to 5,061 s each on 4 vCPUs (AMD EPYC, Intel Xeon).", "r²SCAN+rVV10 relaxation in VASP, 6 runs (99 to 101 atoms): 217 to 698 s each on 16 vCPUs (AMD EPYC, Intel Xeon).", "r²SCAN response to a field in VASP, 4 runs (99 to 101 atoms): 710 to 1,793 s each on 16 vCPUs (AMD EPYC, Intel Xeon).", "r²SCAN response to a field in VASP (again, by damped steps, as the Born charges had missed their sum rule), 3 runs (99 to 101 atoms): 1,418 to 2,571 s each on 16 vCPUs (AMD EPYC, Intel Xeon).", "r²SCAN+rVV10 force constants in VASP, 4 runs (99 to 101 atoms): 235 to 645 s each on 16 vCPUs (AMD EPYC, Intel Xeon).", "r²SCAN+rVV10 elastic constants in VASP, 6 runs (99 to 101 atoms): 856 to 1,296 s each on 16 vCPUs (AMD EPYC, Intel Xeon).", "HSE06 levels in VASP, 4 runs (99 to 101 atoms): 149 to 161 s each on 16 vCPUs (AMD EPYC).", "r²SCAN optical spectrum in VASP, 4 runs (99 to 101 atoms): 301 to 607 s each on 16 vCPUs (AMD EPYC, Intel Xeon)."]}